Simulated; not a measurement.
{"formula": "TaIr", "space_group": "Pmma", "property": "orbital make-up of the electronic states", "method": {"name": "r²SCAN, with Löwdin's projections of the states", "program": "our DFT code", "known_error": "In our tests on 61 crystals, our DFT code and VASP agreed within 0.05 eV on a centre and 1 point on a share nine times in ten, but another choice of orbitals often changes a share by 10 to 60% of itself, and typically moves a centre by 0.1 eV, or by 0.3 for an early metal's d and 0.7 for a metal's p."}, "notes": ["Our DFT code projects the states on free atoms' orbitals, made orthogonal by Löwdin's method, and our own script averages over energy, so counts and shares are approximate.", "A shell's centre is the mean energy of the middle 80% of its filled states, over all its element's atoms, and its marks are the means around their 10% and 90% points. Its count includes its share of the bonds, so a formally empty shell has one too.", "Energies are from the Fermi level, and states are counted down to −12 eV, or −17 for Ta 5d. A shell may have gaps between its marks, so its centre is a mean and needn't be a level. Weight in a distant band can pull a mark far out, and the centre too.", "Densities of states are of both spins, and are converged to about 5%, except beside narrow peaks and in dips. Those at the Fermi level are averaged over about 0.1 eV, so beside a steep edge they take in its tail.", "The rest of the states lies in shells that aren't named, such as most elements' outer s, or in no orbital, as between the atoms. Most metals' empty p shells aren't projected on, so their neighbours' counts and shares take in part of that weight.", "These states are calculated without spin–orbit coupling, which would split Ir 5d and Ta 5d.", "The remaining notes are on the crystal's structure and ground state.", "A real form can lie above another if it is made at high pressure or temperature. DFT can also misrank two forms, as r²SCAN puts rutile above anatase, and hcp Co above bcc."], "structure": {"cell": {"a": 13.768, "b": 2.863, "c": 4.826}, "sites": [["Ta", "2e", 0.25, 0, 0.055], ["Ta", "4i", 0.0858, 0, 0.6756], ["Ir", "2f", 0.25, 0.5, 0.5439], ["Ir", "4j", 0.0819, 0.5, 0.1776]], "relaxed_in": "r²SCAN", "starting_structure": "a measured one from the Crystallography Open Database"}, "values": {"filled_shells": {"Ta 5d": {"electrons_per_atom": 3.9, "centre_eV": -2.95, "lower_mark_eV": -5.8, "upper_mark_eV": -0.4}, "Ir 5d": {"electrons_per_atom": 7.9, "centre_eV": -3.45, "lower_mark_eV": -5.6, "upper_mark_eV": -1.2}}, "states_at_the_fermi_level_per_eV_per_atom": 0.7, "mean_states_per_eV_per_atom_in_ranges_from_the_fermi_level": {"−1.5 to 0 eV": 0.85, "−0.3 to 0 eV": 0.74, "0 to 0.3 eV": 0.71, "0 to 1.5 eV": 0.52}, "shares_at_the_fermi_level_percent": {"Ta 5d": 62, "Ir 5d": 27, "the rest": 11}, "states_at_the_fermi_level_per_eV_per_atom_of_its_element": {"Ta 5d": 0.87, "Ir 5d": 0.37}}, "ground_state": {"method": "r²SCAN", "program": "our DFT code", "energy_above_hull_meV_per_atom": 10, "magnetic_order": "none"}, "notes_on_the_results": {"notes": ["Within 1.5 eV of the Fermi level the density of states, per eV and atom and averaged over about 0.1 eV, is highest (0.99) at −0.50 eV. Within 1.5 eV of the Fermi level it is lowest (0.43) at +1.10 eV.", "The remaining notes are on the crystal's structure and ground state.", "The crystal lies 10 meV per atom above another structure of this formula, one built by analogy in space group Cmcm."]}, "run_times": {"this_property": ["Our DFT code, r²SCAN single point with density of states (12 atoms, 288 k-points, 1,610-point k-mesh for the density of states): 53 s on 16 vCPUs (Intel Xeon)."]}}